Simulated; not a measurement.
{"formula": "BaGaSbO5", "space_group": "C2/c", "property": "effective masses", "method": {"name": "r²SCAN without spin–orbit coupling or phonons, as the bare bands' conductivity masses, averaged over each edge's carriers at 300 K", "program": "The DFT code and BoltzTraP2 26.3.1", "known_error": "We have no test on bands as narrow as its holes', whose masses depend strongly on the functional, and whose real carriers often hop as small polarons, while in our tests the electrons' masses of 12 semiconductors were 8% off HSE06's."}, "notes": ["A carrier's mass is the harmonic mean over directions.", "The distance to the next band is the least at one k-point, among the states within 0.1 eV of the edge.", "Coordinates of k are in the reciprocal axes of the conventional cell.", "The remaining notes are on the crystal's structure and ground state.", "The gap in r²SCAN is typically 20 to 30% too narrow, by our tests."], "structure": {"cell": {"a": 7.058, "b": 9.5, "c": 7.449, "beta": 113.94}, "sites": [["Ba", "4e", 0, 0.3373, 0.25], ["Ga", "4e", 0, 0.6938, 0.25], ["Sb", "4a", 0, 0, 0], ["O", "4e", 0, 0.0626, 0.25], ["O", "8f", 0.0929, 0.1941, 0.5986], ["O", "8f", 0.2048, 0.4294, 0.9131]], "relaxed_in": "r²SCAN", "starting_structure": "a calculated one from the Alexandria database"}, "values": {"electron_mass_mₑ": 0.35, "electron_masses_by_direction_mₑ": {"along b": 0.33, "at 7° from [101]": 0.34, "at 10° from [10−1]": 0.38}, "electron_density_of_states_mass_mₑ": 0.34, "effective_density_of_conduction_states_at_300_K_per_cm3": 5e+18, "conduction_bottom_at": "Γ", "distance_to_the_next_conduction_band_eV": 2.92, "hole_mass_mₑ": 3.6, "hole_masses_by_direction_mₑ": {"at 7° from c": 2.1, "at 7° from the normal to the bc plane": 4.1, "along b": 7.8}, "hole_density_of_states_mass_mₑ": 6.1, "effective_density_of_valence_states_at_300_K_per_cm3": 3.8e+20, "valence_top_at": "near k = (0.33, 0, −0.12)", "distance_to_the_next_valence_band_eV": 0.1}, "ground_state": {"method": "r²SCAN", "program": "dft", "energy_above_hull_meV_per_atom": 37, "magnetic_order": "none"}, "run_times": {"this_property": ["r²SCAN single point with band energies, 5 runs (16 atoms, 45 k-points): from 11 s (bands at 135 k-points) to 19 s (bands at 320 k-points) on 16 vCPUs (AMD EPYC), summing to 75 s.", "r²SCAN single point with band energies (16 atoms, 45 k-points, bands at 1 k-point): 9 s on 4 vCPUs (AMD EPYC).", "BoltzTraP2, band interpolation and Boltzmann transport (16 atoms, 6 bands, 473 irreducible k-points): 8 s on 4 vCPUs (AMD EPYC).", "Together these used 21 vCPU-minutes."]}}